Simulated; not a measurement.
{"formula": "ZrPtAl", "space_group": "P-62m", "property": "phonon-limited electrical resistivity", "method": {"name": "Harmonic phonons and their coupling to the electrons by linear response in r²SCAN, without spin–orbit coupling, and then the Boltzmann equation, whose result our own script scales to the converged plasma energy", "program": "dft", "known_error": "In our tests it gave 0.35 to 1.6 times the measured resistivities of 37 compounds, and typically 0.85 times."}, "notes": ["The mesh of phonons stands for a supercell 12 Å wide. The electrons' smearing of 0.4 eV, with which the phonons were calculated, can hide a weak charge-density wave. For the sums over the Fermi surface, the phonons and their coupling were interpolated onto a much denser mesh.", "The resistivity that is given without an axis is the inverse of the conductivity's mean over directions, the mean free path is a mean too, and the plasma energy a root mean square.", "Spin–orbit coupling is left out, which may matter with Pt.", "In our tests on 20 superconductors, λ in r²SCAN was typically 1.5 times the value inferred from experiment."], "caution": "Some of these results are doubtful; see the notes after them.", "structure": {"cell": {"a": 6.801, "c": 3.984}, "sites": [["Zr", "3f", 0.4145, 0, 0], ["Pt", "1a", 0, 0, 0], ["Pt", "2d", "1/3", "2/3", 0.5], ["Al", "3g", 0.7524, 0, 0.5]], "relaxed_in": "r²SCAN", "starting_structure": "a calculated one from the Materials Project"}, "values": {"resistivity_300K_microohm_cm": 61, "resistivity_by_axis_300K_microohm_cm": {"a": 110, "c": 32}, "resistivity_rise_300K_percent_per_K": 0.36, "resistivity_77K_microohm_cm": 11, "resistivity_of_8nm_wire_along_best_of_three_axes_300K_microohm_cm": 38, "current_weighted_mean_free_path_300K_nm": 3.3, "drude_lifetime_300K_fs": 7.4, "electronic_thermal_conductivity_by_wiedemann_franz_300K_W_per_m_K": 12, "plasma_energy_eV": 3.3, "plasma_energy_by_axis_eV": {"a": 2.5, "c": 4.5}, "root_mean_square_fermi_speed_1e6_m_per_s": 0.35, "states_of_both_spins_at_fermi_level_per_eV_per_atom": 0.6, "electron_phonon_coupling_lambda": 0.55, "transport_electron_phonon_coupling": 0.56, "phonon_energy_below_which_half_of_the_transport_coupling_lies_meV": 13, "phonon_energy_below_which_half_of_the_resistivity_at_77K_lies_meV": 11}, "ground_state": {"method": "r²SCAN", "program": "dft", "energy_above_hull_meV_per_atom": 0, "magnetic_order": "none"}, "notes_on_the_results": {"notes": ["A separate calculation in PBEsol, with spin–orbit coupling, gave 93 μΩ cm at 300 K, so either value may be well off.", "In μΩ cm, the resistivity is 1207 times the transport coupling, λ_tr, over the square of the plasma energy in eV, times 0.97 for how fully 300 K excites the phonons, and times 1.01 for the rest: the current favours the states that scatter least, and the bands change within kT of the Fermi level. The rise with temperature and the value at 77 K are by Ziman's formula, which at 77 K lay 10 to 80% above the full Boltzmann equation in our tests.", "The wire is a square one along c, the best of three directions at right angles, whose walls scatter every electron diffusely. Wires in other directions may differ: in our two tests on cubic metals, they gave up to 7% more in NiAl, and about twice as much in ReO₃.", "The mean free path isn't scaled to the converged plasma energy, and its convergence with the mesh for the Fermi surface wasn't checked. With an eighth of the points on the mesh for the Fermi surface, the resistivity comes out within 1%, and the wire's differs by under 1%. The full mesh's density of states is within 3% of the converged one. The phonons' own mesh wasn't refined. At q = (0, 0, 0.5) and q = (0.5, 0, 0.5) in the reciprocal axes of the cell that is given, where a distortion would double the primitive cell, the phonons are merely interpolated, so an instability there could be missed."]}, "run_times": {"this_property": ["r²SCAN single point, 2 runs (9 atoms): 8 s (96 k-points) and 19 s (832 k-points) on 4 vCPUs (AMD EPYC).", "r²SCAN relaxation (9 atoms, 360 k-points, 2 steps): 17 s on 4 vCPUs (AMD EPYC).", "r²SCAN DFPT electron–phonon coupling with its ground state, Boltzmann resistivity and Eliashberg equations (9 atoms, 324 k-points, 12-point q-mesh, 6,144-point fine k- and q-mesh): 4.0 min on 60 vCPUs (AMD EPYC).", "Together these used 4.0 vCPU-hours."]}}